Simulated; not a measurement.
{"property": "core-level binding energies and their shifts (XPS)", "surface": "AlN(10-10), with one OH on each top Al and one H on each top N", "species": "What this step leaves on the surface.", "step": "First ligand exchange, on AlN(10-10), with one OH on each top Al and one H on each top N: SiH₃(NiPr₂) binds at O–H and loses NiPr₂ as HNiPr₂", "equation": "O–H* + SiH₃(NiPr₂) → O–SiH₃* + HNiPr₂", "notation": "A star marks what is bound to the surface. NiPr₂ is diisopropylamido.", "molecules": ["SiH₃(NiPr₂), (diisopropylamino)silane (DIPAS)", "HNiPr₂, diisopropylamine"], "structure_from": "r²SCAN+rVV10 in our DFT code relaxed it, after a search with a learned potential. In that functional the step's energy is -0.80 eV, where a negative one is downhill. That doesn't show that the step occurs, and the product may have lower forms.", "series": ["Core levels after a step on several surfaces: SiH₃(NiPr₂) binds at X–H and loses NiPr₂ as HNiPr₂, changing the surface"], "slab": "The slab was cut from the bulk crystal, with 4 bilayers and the same ending on its back. That and the lowest 2 bilayers are held. The best arrangements from annealing with the learned potential PET-MAD-S were at most 0.01 eV lower in DFT. Here its cell has 48 Al, 48 N, 12 O, 26 H and Si in all, on 0.93 nm², which makes 1.08 of the added species per nm². The clean face is metastable, as a rearranged form of a slab of 132 atoms lies about 1.3 eV lower in r²SCAN+rVV10.", "definition": "A binding energy is the energy that takes one electron out of that atom's core shell, with the other electrons relaxed and the nuclei held, as in the main line of an X-ray photoelectron spectrum (XPS). It counts from the clean face's vacuum level, with the substrate's own lines held where they are on the clean face, as spectra are aligned in practice. A measured spectrum counts from the sample's Fermi level, and so lies several eV lower, so it's the distances between the lines here, the substrate's included, that compare with one. A shift is this line less the other, so that a positive one is a higher binding energy. Its initial-state part is the change in the depth of the shell's Kohn–Sham level without a hole, and its final-state part is the rest, which is negative where the hole is better screened. Satellites, multiplets and vibrations are left out.", "method": "Plane-wave PAW DFT in VASP 6.6.1, in r²SCAN, HSE06 and PBEsol, all on that one structure, with a cutoff of 450 eV, real-space projectors, Gaussian smearing of 0.05 eV, the Γ point, and the Coulomb kernel cut off across the vacuum. The PAW files are Al_GW, N_GW, O, H and Si_GW. Each energy is the difference of two self-consistent total energies, with and without the hole (ΔSCF). The hole is spherical and has no spin, and the rest of the core is frozen. The runs have no spin. The electron leaves the slab. Our own classical correction turns the thin slab, with a hole in every cell, into a thick solid with one hole. It treats the hole as a charge in a layered dielectric (after Komsa and Pasquarello, Phys. Rev. Lett. 110, 095505, 2013), whose permittivity is the slab's own answer to a field in r²SCAN. With a hole the bands' fillings are held, with few or no empty bands, so VASP's warnings of too few bands and of their order are expected. The energy is minimised until a step gains under 3 meV, or for at most 16 steps (twice, if those still gain over 30), in PBEsol from the ground state's orbitals, and then in each other functional from the last one's. That aims at the state which grows out of the ground state, though where the hole pulls an empty level down, electrons can drift into it. Charges are Bader's, from critic2, and count the hole's own. They're only a rough guide to a shift, since a hole makes its atom's basin swell, and the border between two atoms of one element moves easily. So a species' gain of Bader electrons overstates what the hole draws from the slab, most of all where its atom is bonded to the surface. A bond here is a distance within about 0.4 Å of the sum of two covalent radii. For H that is 0.3 Å, so a line's fragment may be named without an H that bridges to the surface.", "scale": "The calculation gives only differences, so each functional is made to match one measured line of each element, which no shift depends on: Si 2p3/2 at 107.1 eV in SiH4 gas (our estimate from the 107.3 eV that Ozaki et al., 2016 give for Si 2p, which we take for the doublet's centre); O 1s at 539.9 eV in H2O gas (as given by Ozaki et al., 2016); Al 2p3/2 at 72.7 eV from the Fermi level in aluminium (as given by Preobrajenski et al., 2021), with HSE06 made to match r²SCAN on AlCl3 gas instead; N 1s at 405.52 eV in NH3 gas (as given by Jana and Herbert, 2023). ", "known_errors": "Our lab check was on OH, water and small molecules on oxides, half of them on TiO₂. r²SCAN missed 14 measured shifts between two lines of one element in one sample by 0.30 eV on average, or 11% of their mean size (HSE06 by 0.31 eV and PBEsol by 0.29 eV), and by 1.1 at most, and had the right sign in 14 of the 14 of 0.2 eV or more. It missed 4 distances between lines of unlike elements by 0.34 eV on average, or 0.16% (HSE06 by 0.26 eV and PBEsol by 0.53 eV), and by 0.5 at most. That met our own marks. It had no case like this one, with such a species on this sort of substrate, so these values' errors may be larger. The scale of Al is set in a metallic crystal, and carries over to other materials less well. On such scales r²SCAN's binding energies of gases were off from measurements by -0.1 to +0.1 eV for Sn, -1.2 to -0.3 eV for Ti, -1.1 to -0.3 eV for Cr, +0.3 to +0.4 eV for Fe and +0.2 to +0.9 eV for Co (at most 0.3%), and no other element was tested. A distance between such a line and another element's has that error too, and shifts between like compounds should be surer. On the molecules by which we chose the PAW files, r²SCAN's shifts differed on average from those of all-electron PySCF, whose whole core relaxes, by 0.18 eV for Si (7%; 6 molecules; 0.11 eV in the final-state part alone), 0.03 eV for O (2%; 8 molecules; 0.05 eV in the final-state part alone), 0.15 eV for Al (6%; 6 molecules; 0.09 eV in the final-state part alone) and 0.04 eV for N (1%; 8 molecules; 0.02 eV in the final-state part alone). In tests on a few insulators and semiconductors, a line moved by 0.03 eV on average and 0.16 at most with the holes twice as far apart, at the same coverage (21 holes, in PBEsol); by 0.03 eV on average and 0.10 at most with a thicker slab (9 holes, in PBEsol); by 0.01 eV on average and 0.08 at most with a finer k-mesh (15 holes, in PBEsol); by 0.03 eV on average and 0.13 at most with a cutoff of 600 eV and exact projectors (9 holes, in r²SCAN). Between our thin slabs of one compound, the distance of the substrate's own lines from each other varies by up to about 0.4 eV (0.7 in SrTiO₃). No shift of a surface species from a free molecule was checked against measurements, and such a one also has the error of the face's vacuum level. The lines are for this coverage, and include the field of the species in the other cells. In three PBEsol tests outside metals, a quarter of the coverage moved a line by 0.14 to 0.37 eV, or 14 to 27% of the species' change to the vacuum level. A line also depends on its structure: bonds 0.02 Å shorter moved one molecule's Hf 4f by 0.22 eV.", "substrate": {"about": "Its own lines are of a hole on one atom near the clean slab's middle, which is only 6 Å under its outermost atoms, moved by their initial-state shifts to the mean of that element's atoms there.", "binding_energy_eV": {"Al 2p3/2": {"r²SCAN": 78.35, "HSE06": 78.31, "PBEsol": 78.13}, "N 1s": {"r²SCAN": 401.78, "HSE06": 401.89, "PBEsol": 401.87}}, "electronic_permittivity_in_the_slab's_middle_in_r²SCAN": 4.1, "change_of_the_vacuum_level_from_the_clean_face's_in_r²SCAN_eV": 0.16}, "lines": [{"line": "Si 2p3/2", "atom": "Si1", "which_is": "Si in SiH3, bonded to 3 H, and to O of the surface", "atoms_like_it_with_itself": 1, "bond_lengths_ang": {"H": [1.48, 1.49, 1.49], "surface O": [1.62]}, "height_over_the_clean_face's_outermost_heavy_atom_ang": 1.5, "binding_energy_eV": {"r²SCAN": 106.13, "HSE06": 106.16, "PBEsol": 106.01}, "shifts": [{"from": "free SiH3(NiPr2)'s Si bonded to 3 H and N", "eV": {"r²SCAN": -0.28, "HSE06": -0.28, "PBEsol": -0.37}, "initial-state_part_in_r²SCAN_eV": 0.4, "final-state_part_in_r²SCAN_eV": -0.68}], "in_r²SCAN": {"bader_charge_without_and_with_the_hole_e": [2.8, 2.24], "species'_gain_of_bader_electrons_with_the_hole": 0.26, "correction_for_the_hole's_images_already_included_eV": 4.12}}, {"line": "O 1s", "atom": "O2", "which_is": "surface O bonded to Al, and to Si of the species", "atoms_like_it_with_itself": 1, "bond_lengths_ang": {"Al": [1.72], "species Si": [1.62]}, "height_over_the_clean_face's_outermost_heavy_atom_ang": 0.0, "binding_energy_eV": {"r²SCAN": 536.08, "HSE06": 536.01, "PBEsol": 536.07}, "in_r²SCAN": {"bader_charge_without_and_with_the_hole_e": [-1.65, -0.92], "correction_for_the_hole's_images_already_included_eV": 3.86}}], "agreement_of_the_functionals": {"shifts_whose_sign_they_agree_on": 1, "shifts_whose_sign_they_disagree_on": 0, "their_mean_span": "0.10 eV, or 34% of the shifts' mean size"}, "clean_face's_top_atoms'_binding_energies_in_r²SCAN_eV": ["O bonded to H and Al, 0.0 Å deep: 536.44"], "structure": {"about": "In Å, with z along the outward normal. The atoms with lines are numbered, and the rest of the species and the slab's nearest atoms follow.", "cell_ang": [[10.556, 0.0, 0.0], [-4.685, 8.773, 0.0], [0.0, 0.0, 26.0]], "atoms": ["Si1 0.00 0.00 0.00", "O2 -0.63 0.16 -1.48", "H -1.01 -0.72 0.83", "H 0.29 1.29 0.67", "H 1.22 -0.85 -0.04", "Al -0.79 0.64 -3.12", "H 0.51 -1.78 -2.25", "H -2.80 -1.02 -0.87", "H -1.87 2.66 -2.27", "O 2.23 1.54 -1.51", "N -1.88 -0.59 -4.04", "N -1.67 2.31 -3.22", "N 0.85 0.87 -4.04", "H 3.21 -0.27 -2.27", "N 0.67 -2.08 -3.21", "O -3.40 -1.44 -1.50", "H 2.95 1.95 -1.00", "H -2.24 4.86 -0.97", "Al -3.52 -0.83 -3.12", "Al -1.00 -2.25 -4.06"]}, "run_times": ["the ground state of a slab in VASP, in PBEsol and then r²SCAN and then HSE06, with its answer to a field (135 atoms): 719 s on 16 vCPUs (AMD EPYC).", "a core hole of a slab in VASP, in PBEsol and then r²SCAN and then HSE06, 2 runs (135 atoms): 382 to 408 s each on 16 vCPUs (Intel Xeon)."]}